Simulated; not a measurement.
{"film": "amorphous In–Ga–Zn oxide (In:Ga:Zn = 1:2:1)", "defect": "an oxygen vacancy", "method": "Plane-wave PAW DFT in VASP 6.6.1, with the potentials In_d, Ga_d_GW, Zn, O and H, at 450 eV, in a periodic amorphous cell of about 72 metal atoms, made self-consistent at the one k-point (¼, ¼, ¼). Each run begins with a rough one in PBEsol, which in a charged cell gives a BRMIX warning, as it starts from neutral atoms. Every run is a single point at a structure that r²SCAN relaxed in our DFT code, in a cell that a learned potential had quenched. A defect's structure is a minimum from a search about one site. It needn't be the lowest there, nor its charge the stable one. The cell has one defect for about 100 O, and a uniform background cancels any charge. Its O are matched to the perfect film's by the least movement, which also names any vacant site, and a distance from the defect is from the nearest of that site and its H. r²SCAN and LAK are meta-GGAs, and HSE06 is a screened hybrid. A shift is a core electron's binding energy, as XPS sees it, less its element's mean in the perfect cell. An initial-state shift has no hole, and is that of the depth of r²SCAN's 1s level, for the metals too. A shift with the hole comes from the cost in total energy of taking an electron from one atom's O 1s, In 3d, Ga 2p or Zn 2p shell and out of the cell, while the valence electrons relax, without spin, and the atoms and the other core electrons are held. That cost less the 1s level's depth is set against its mean over eight O, or two atoms of that metal, drawn at random from the perfect cell, and the difference is added to the initial-state shift. A defect's cell is aligned with the perfect one on the levels of the half of the atoms that lie furthest from the defect. The atoms described are any hydroxyl's O, the nearest metal to any H on metal and, where electrons are trapped, the nearby metal or pair of metals whose spheres gain most s electrons in r²SCAN. Beside an H, those must also match the metals that hold the electrons in our DFT code. If that leaves no O or no metal, the most changed one is added, which is that within 4 Å whose 1s level the defect moves most, up or down. In, Ga and Zn count as bonded to O within 2.65, 2.35 and 2.5 Å, and to H within 2.45, 2.2 and 2.25, and H to O within 1.3.", "film's_making": "The film is modelled by 8 cubic, periodic and stoichiometric cells of 171 atoms, with no surface and no hydrogen of their own. A learned potential cooled each from a melt, at 10 K/ps from 1,900 to 700 K, at no pressure. r²SCAN relaxed the cells to zero pressure, though a cube keeps a shear stress of about 1 GPa, and aged them: it put a vacancy (neutral, and +2) or a proton at each O, or a hydride beside each metal atom, relaxed, undid that and relaxed again, and kept any form that was over 0.04 eV lower with no O–O or metal–metal bond. A wider search can still find lower ones. A sputtered or ALD film isn't made so, and its structure may differ.", "known_errors": "An initial-state shift can have the wrong sign beside a defect: in our first 450 or so defects, r²SCAN's hole added 0.4 to 1.0 eV at a hydroxyl, and took 0.3 to 1.0 eV from a metal with trapped electrons, 0.2 ± 0.1 from a hydride's metal and 0.1 ± 0.2 from an O beside a vacancy. Beside a charged defect that was alone, with no free carriers, the shifts would be roughly 0.2 eV higher for each positive charge and lower for each negative one, which can be 100% of them, and that isn't added. The few drawn atoms leave the zero of the shifts with a hole unsure by about 0.04 eV, or 8% of a shift of 0.5 eV. In five defects' cells, a cutoff of 600 eV or four k-points moved r²SCAN's shifts by at most 0.01 eV, or 2% of their mean size. Between gases, such shifts were within about 5% of those of PySCF with all electrons, though each metal had only two or three gases. No larger cell was tried, and no second code has repeated a film.", "lab_check": "Against hydroxyls' measured O 1s shifts in eight crystalline hydroxides and oxyhydroxides, r²SCAN's were 14% (0.16 eV) off on average, mostly too small, which passes our bar of 25%. LAK's and HSE06's were 12% off. In amorphous InGaZnO₄, ZnGa₂O₄ and ZnAl₂O₄, seven separations of O 1s from a metal's line, less the same in that metal's own oxide, were 92% (0.23 eV) off in r²SCAN, which misses that bar, though the sources themselves scatter by 0.1 to 0.3 eV. The shifts of metal–metal bonds in GaSe and InSe had the right sign and were 33% too small, but are too few for a test. No shift at a vacancy or a hydride was checked.", "series": "XPS shifts: oxygen vacancies in amorphous In–Ga–Zn oxide (In:Ga:Zn = 1:2:1)", "cell": {"name": "cell 4, site 90", "atoms_with_no_defect": "In18 Ga36 Zn18 O99", "side_Å": 12.97, "film's_density_g/cm³": 5.66}, "charge": "+2", "metals_about_the_vacant_site_in_the_perfect_film": "GaZn3", "atoms_within_4_Å_of_the_defect_or_described_below,_by_their_numbers_in_this_cell,_xyz_in_Å": "the vacant site: 0.00 0.00 0.00; Zn 59: 0.51 -1.67 -1.41; O 74: -1.96 0.50 1.05; Zn 61: -1.66 1.63 -0.46; O 92: -1.13 -2.05 -0.59; Ga 44: -2.45 -1.17 0.42; Zn 67: 1.49 0.11 2.51; O 144: -1.57 1.16 -2.32; O 156: 0.26 1.54 2.61; O 132: 1.39 -0.58 -2.65; O 73: 1.00 -1.76 2.31; O 118: 1.37 -2.91 -0.03; O 121: 2.99 -0.34 1.37; In 3: -0.37 -3.21 1.32; O 166: -3.36 -0.25 -1.02; O 72: -1.07 3.35 0.10; In 9: -0.02 0.67 -3.60; O 142: -2.13 -2.29 1.91; In 6: -1.76 1.26 2.96; Ga 23: 2.70 -2.17 1.21; O 107: -1.29 -1.17 -3.53", "atoms": [{"line": "O 1s of atom 92", "is": "the most changed O within 4 Å", "neighbours_(and_how_many_O_each_metal_has)": "Zn at 1.87 Å (3 O), Ga at 1.88 Å (5 O), Zn at 2.09 Å (4 O), In at 2.36 Å (6 O)", "from_the_defect_Å": 2.41, "in_the_perfect_film": "Ga at 1.92 Å (5 O), Zn at 1.92 Å (4 O), Zn at 1.95 Å (4 O), In at 2.41 Å (6 O)", "moved_from_there_Å": 0.26, "initial-state_shift_in_r²SCAN_eV": -0.12, "of_which_the_change_from_the_perfect_film_eV": 0.76, "shift_with_the_hole_eV": {"r²SCAN": -0.12, "LAK": -0.15, "HSE06": -0.16}}, {"line": "Zn 2p of atom 59", "is": "the most changed metal within 4 Å", "neighbours": "O at 1.87, 1.87 and 2.04 Å; nearest metal Ga at 3.18 Å", "from_the_defect_Å": 2.24, "in_the_perfect_film": "O at 1.91, 1.92, 2.01 and 2.10 Å; nearest metal Ga at 2.94 Å", "moved_from_there_Å": 0.28, "initial-state_shift_in_r²SCAN_eV": 1.07, "of_which_the_change_from_the_perfect_film_eV": 1.09, "shift_with_the_hole_eV": {"r²SCAN": 0.91, "LAK": 0.95, "HSE06": 0.95}}], "other_atoms_within_4_Å": {"columns": "the atom (and its neighbours), its distance from the defect in Å, its initial-state shift in r²SCAN, and the change in that from the perfect film, in eV", "rows": ["O 74 (InGaZn, was InGa2Zn) 2.27 -0.60 -0.20", "Zn 61 (4 O) 2.37 -0.28 -0.06", "Ga 44 (5 O) 2.75 -0.45 0.12", "Zn 67 (4 O) 2.92 0.37 0.61", "O 144 (InZn2) 3.04 -0.38 0.36", "O 156 (InGaZn) 3.04 0.02 -0.12", "O 132 (In2Zn) 3.05 0.38 0.42", "O 73 (In2GaZn) 3.07 -0.07 0.20", "O 118 (InGa2Zn) 3.22 0.25 0.13", "O 121 (Ga2Zn) 3.31 0.10 0.10", "In 3 (6 O) 3.49 -0.47 0.05", "O 166 (InGa2) 3.52 -0.34 -0.05", "O 72 (GaZn2) 3.52 -1.01 -0.38", "In 9 (5 O, was 6 O) 3.66 0.18 0.30", "O 142 (InGa2) 3.67 -0.94 -0.10", "In 6 (5 O) 3.67 -0.20 0.00", "Ga 23 (5 O) 3.67 -0.29 0.00", "O 107 (InGa2) 3.94 -0.01 0.19"]}, "initial-state_shifts_in_r²SCAN_of_the_cell's_98_O": {"mean_change_from_the_perfect_film_of_the_12_within_4_Å_eV": 0.11, "greatest_eV": {"here": 0.75, "at_the_same_sites_in_the_perfect_film": 0.71}, "number_over_+0.8_eV": {"here": 0, "at_the_same_sites_in_the_perfect_film": 0}}, "rough_addition_to_the_shifts_beside_the_defect_if_it_were_alone,_with_no_background_or_free_carriers,_as_a_point_charge_in_the_film's_calculated_static_permittivity_eV": 0.42, "mean_seconds_for_one_hole_on_16_vCPUs,_with_the_last_two_starting_from_r²SCAN's_orbitals": {"the start in PBEsol": 282, "r²SCAN": 461, "LAK": 504, "HSE06": 2940}, "run_times": ["r²SCAN ground state, with core levels and field gradients, in VASP, 2 runs (170 to 171 atoms): 685 to 1,137 s each on 16 vCPUs (AMD EPYC).", "single points with a core hole in r²SCAN, then LAK, then HSE06, in VASP, 2 runs (170 atoms): 3,428 to 4,949 s each on 16 vCPUs (AMD EPYC).", "LAK ground state, with core levels and field gradients, in VASP (170 atoms): 724 s on 16 vCPUs (Intel Xeon).", "HSE06 ground state, with core levels and field gradients, in VASP (170 atoms): 3,878 s on 16 vCPUs (AMD EPYC)."]}